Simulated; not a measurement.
{"property": "core-level binding energies and their shifts (XPS)", "surface": "Si₀.₅Ge₀.₅(100)-(2×1), with one H on each dimer atom", "species": "HCHO (formaldehyde), after a reaction on the surface. It has become CH3O (with H from the slab, bonded to the surface's Si). Within the slab 1 Si–H bond opened.", "structure_from": "r²SCAN+rVV10 in our DFT code relaxed it, after a search with a learned potential. That search was for the whole adsorbate and met this product on the way, so other products may lie lower, and the barrier to it wasn't calculated. In that functional it lies at -2.12 eV from the clean slab and the free adsorbate.", "series": ["Core levels of the products of the adsorption of aldehydes and ketones on Si₀.₅Ge₀.₅(100)-(2×1), with one H on each dimer atom, changing the groups on the carbonyl"], "slab": "The slab was cut from the bulk crystal, with 7 atomic layers and an H-capped back. The lowest 2 layers and their H are held. Here its cell has 28 Si, 28 Ge, 26 H, C and O in all, on 1.22 nm², which makes 0.82 of the added species per nm². The alloy is one random arrangement, with each layer half Ge and every dimer Si–Ge, whereas Ge gathers at a real face.", "definition": "A binding energy is the energy that takes one electron out of that atom's core shell, with the other electrons relaxed and the nuclei held, as in the main line of an X-ray photoelectron spectrum (XPS). It counts from the clean face's vacuum level, with the substrate's own lines held where they are on the clean face, as spectra are aligned in practice. A measured spectrum counts from the sample's Fermi level, and so lies several eV lower, so it's the distances between the lines here, the substrate's included, that compare with one. A shift is this line less the other, so that a positive one is a higher binding energy. Its initial-state part is the change in the depth of the shell's Kohn–Sham level without a hole, and its final-state part is the rest, which is negative where the hole is better screened. Satellites, multiplets and vibrations are left out.", "method": "Plane-wave PAW DFT in VASP 6.6.1, in r²SCAN, HSE06 and PBEsol, all on that one structure, with a cutoff of 450 eV, real-space projectors, Gaussian smearing of 0.05 eV, a shifted 2×2 mesh, and the Coulomb kernel cut off across the vacuum. The PAW files are Si_GW, Ge_d, H, C and O. Each energy is the difference of two self-consistent total energies, with and without the hole (ΔSCF). The hole is spherical and has no spin, and the rest of the core is frozen. The runs have no spin. The electron leaves the slab. Our own classical correction turns the thin slab, with a hole in every cell, into a thick solid with one hole. It treats the hole as a charge in a layered dielectric (after Komsa and Pasquarello, Phys. Rev. Lett. 110, 095505, 2013), whose permittivity is the slab's own answer to a field in r²SCAN. With a hole the bands' fillings are held, with few or no empty bands, so VASP's warnings of too few bands and of their order are expected. The energy is minimised until a step gains under 3 meV, or for at most 16 steps (twice, if those still gain over 30), in PBEsol from the ground state's orbitals, and then in each other functional from the last one's. That aims at the state which grows out of the ground state, though where the hole pulls an empty level down, electrons can drift into it. Ge's 3d shell is in the valence, so a hole in its 3p shell stands in for one in 3d. HSE06 took one point of that mesh, plus r²SCAN's change from there to the whole mesh. Charges are Bader's, from critic2, and count the hole's own. They're only a rough guide to a shift, since a hole makes its atom's basin swell, and the border between two atoms of one element moves easily. So a species' gain of Bader electrons overstates what the hole draws from the slab, most of all where its atom is bonded to the surface. A bond here is a distance within about 0.4 Å of the sum of two covalent radii.", "scale": "The calculation gives only differences, so each functional is made to match one measured line of each element, which no shift depends on: O 1s at 539.9 eV in H2O gas (as given by Ozaki et al., 2016); C 1s at 290.84 eV in CH4 gas (as given by Wang and Chong, 2025); Si 2p3/2 at 107.1 eV in SiH4 gas (our estimate from the 107.3 eV that Ozaki et al., 2016 give for Si 2p, which we take for the doublet's centre); Ge 3d5/2 at 36.85 eV in GeH4 gas (our estimate from the unresolved doublet's 36.9 eV in Perry and Jolly, 1973, on a later calibration).", "known_errors": "Our lab check was on bare and ended faces of Si, Ge, diamond and SiC, small organic molecules on Si and Ge, and bare III–V faces. r²SCAN missed 31 measured shifts between two lines of one element in one sample by 0.12 eV on average, or 25% of their mean size (HSE06 by 0.12 eV and PBEsol by 0.14 eV), and by 0.6 at most, and had the right sign in 24 of the 25 of 0.2 eV or more. It missed 6 distances between lines of unlike elements by 0.17 eV on average, or 0.06% (HSE06 by 0.16 eV and PBEsol by 0.24 eV), and by 0.3 at most. In a change of those from one species or surface to another it missed by 0.23 eV, or 25% of the changes' mean size. That met our own marks. On the molecules by which we chose the PAW files, r²SCAN's shifts differed on average from those of all-electron PySCF, whose whole core relaxes, by 0.03 eV for O (2%; 8 molecules; 0.05 eV in the final-state part alone), 0.05 eV for C (1%; 10 molecules; 0.03 eV in the final-state part alone), 0.18 eV for Si (7%; 6 molecules; 0.11 eV in the final-state part alone) and 0.04 eV for Ge (1%; 5 molecules; 0.10 eV in the final-state part alone). In tests on a few insulators and semiconductors, a line moved by 0.03 eV on average and 0.16 at most with the holes twice as far apart, at the same coverage (21 holes, in PBEsol); by 0.03 eV on average and 0.10 at most with a thicker slab (9 holes, in PBEsol); by 0.01 eV on average and 0.08 at most with a finer k-mesh (15 holes, in PBEsol); by 0.03 eV on average and 0.13 at most with a cutoff of 600 eV and exact projectors (9 holes, in r²SCAN). Between our thin slabs of one compound, the distance of the substrate's own lines from each other varies by up to about 0.4 eV (0.7 in SrTiO₃). No shift of a surface species from a free molecule was checked against measurements, and such a one also has the error of the face's vacuum level. The lines are for this coverage, and include the field of the species in the other cells. In three PBEsol tests outside metals, a quarter of the coverage moved a line by 0.14 to 0.37 eV, or 14 to 27% of the species' change to the vacuum level. A line also depends on its structure: bonds 0.02 Å shorter moved one molecule's Hf 4f by 0.22 eV.", "substrate": {"about": "Its own lines are of a hole on one atom near the clean slab's middle, which is only 4 Å under its outermost atoms, moved by their initial-state shifts to the mean of that element's atoms there.", "binding_energy_eV": {"Si 2p3/2": {"r²SCAN": 103.95, "HSE06": 104.0, "PBEsol": 104.08}, "Ge 3d5/2": {"r²SCAN": 33.63, "HSE06": 33.68, "PBEsol": 33.69}}, "standard_deviation_of_those_atoms'_levels_in_r²SCAN_eV": {"Si": 0.18, "Ge": 0.12}, "electronic_permittivity_in_the_slab's_middle_in_r²SCAN": 12.3, "change_of_the_vacuum_level_from_the_clean_face's_in_r²SCAN_eV": -0.03}, "lines": [{"line": "O 1s", "atom": "O1", "which_is": "O in CH3O, bonded to C, and to Si of the surface", "atoms_like_it_with_itself": 1, "bond_lengths_ang": {"C": [1.42], "surface Si": [1.65]}, "height_over_the_clean_face's_outermost_heavy_atom_ang": 1.5, "binding_energy_eV": {"r²SCAN": 536.42, "HSE06": 536.34, "PBEsol": 536.47}, "shifts": [{"from": "free HCHO's O bonded to C", "eV": {"r²SCAN": -3.03, "HSE06": -3.09, "PBEsol": -3.14}, "initial-state_part_in_r²SCAN_eV": -0.13, "final-state_part_in_r²SCAN_eV": -2.9}], "in_r²SCAN": {"bader_charge_without_and_with_the_hole_e": [-1.39, -0.8], "species'_gain_of_bader_electrons_with_the_hole": 0.23, "correction_for_the_hole's_images_already_included_eV": 2.53}}, {"line": "C 1s", "atom": "C2", "which_is": "C in CH3O, bonded to 3 H and O", "atoms_like_it_with_itself": 1, "bond_lengths_ang": {"H": [1.09, 1.1, 1.1], "O": [1.42]}, "height_over_the_clean_face's_outermost_heavy_atom_ang": 1.8, "binding_energy_eV": {"r²SCAN": 290.89, "HSE06": 290.89, "PBEsol": 290.78}, "shifts": [{"from": "free HCHO's C bonded to 2 H and O", "eV": {"r²SCAN": -3.74, "HSE06": -3.78, "PBEsol": -3.81}, "initial-state_part_in_r²SCAN_eV": -1.16, "final-state_part_in_r²SCAN_eV": -2.58}], "in_r²SCAN": {"bader_charge_without_and_with_the_hole_e": [0.51, -0.6], "species'_gain_of_bader_electrons_with_the_hole": 0.18, "correction_for_the_hole's_images_already_included_eV": 2.65}}, {"line": "Si 2p3/2", "atom": "Si3", "which_is": "surface Si bonded to Si and 2 Ge, and to O of the species", "atoms_like_it_with_itself": 1, "bond_lengths_ang": {"Si": [2.37], "Ge": [2.41, 2.44], "species O": [1.65]}, "height_over_the_clean_face's_outermost_heavy_atom_ang": 0.0, "binding_energy_eV": {"r²SCAN": 104.73, "HSE06": 104.78, "PBEsol": 104.77}, "shifts": [{"from": "the substrate's own line", "eV": {"r²SCAN": 0.78, "HSE06": 0.78, "PBEsol": 0.69}, "initial-state_part_in_r²SCAN_eV": 0.43, "final-state_part_in_r²SCAN_eV": 0.35}], "in_r²SCAN": {"bader_charge_without_and_with_the_hole_e": [1.09, 0.22], "correction_for_the_hole's_images_already_included_eV": 2.27}}], "agreement_of_the_functionals": {"shifts_whose_sign_they_agree_on": 3, "shifts_whose_sign_they_disagree_on": 0, "their_mean_span": "0.09 eV, or 4% of the shifts' mean size"}, "clean_face's_top_atoms'_binding_energies_in_r²SCAN_eV": ["Si bonded to H and 3 Ge, 0.0 Å deep: 104.17", "Si bonded to H, Si and 2 Ge, 0.1 Å deep: 104.14", "Si bonded to H, 2 Si and Ge, 0.1 Å deep: 104.13", "Si bonded to Si and 3 Ge, 1.3 Å deep: 103.95"], "structure": {"about": "In Å, with z along the outward normal. The atoms with lines are numbered, and the rest of the species and the slab's nearest atoms follow.", "cell_ang": [[11.067, 0.0, 0.0], [0.0, 11.067, 0.0], [0.0, 0.0, 23.0]], "atoms": ["O1 0.00 0.00 0.00", "C2 -0.96 1.02 0.27", "Si3 0.33 -0.42 -1.56", "H -1.95 0.73 -0.10", "H -0.67 1.96 -0.20", "H -1.01 1.16 1.35", "Si 1.22 1.37 -2.85", "Ge -1.54 -1.39 -2.73", "Ge 2.03 -2.17 -1.52", "H -3.14 3.10 -0.11", "H 2.44 -2.51 -0.08", "H 2.60 2.68 -0.14", "Ge -3.52 3.41 -1.57", "Si 2.51 0.07 -4.33"]}, "run_times": ["the ground state of a slab in VASP, in PBEsol and then r²SCAN, with its answer to a field (84 atoms): 552 s on 16 vCPUs (AMD EPYC).", "the ground state of a slab in VASP, in PBEsol and then r²SCAN and then HSE06 (84 atoms): 908 s on 16 vCPUs (AMD EPYC).", "a core hole of a slab in VASP, in PBEsol and then r²SCAN, 3 runs (84 atoms): 475 to 640 s each on 16 vCPUs (AMD EPYC, Intel Xeon).", "a core hole of a slab in VASP, in PBEsol and then r²SCAN and then HSE06, 3 runs (84 atoms): 700 to 1,001 s each on 16 vCPUs (AMD EPYC, Intel Xeon)."]}